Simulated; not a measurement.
{"formula": "AgInO2", "space_group": "P6_3/mmc", "property": "surface energy and band edges", "of": {"face": "(1 0 -1 0)", "termination": "AgO2, with 2 In at 0.95 Å beneath it as cut"}, "method": {"name": "r²SCAN on a slab, with HSE06 for the band edges that are marked so", "program": "dft", "known_error": "In our tests on ten faces, ionisation energies were on average 0.4 eV off in HSE06 and 0.8 in r²SCAN, and up to 1.1 and 1.7 too low (MgO), and seven faces' affinities 0.3 and 0.4 eV off on average, and up to 0.9 and 1.2; the surface energy is untested."}, "notes": ["The band edges are the crystal's own, and leave out the face's states in the gap.", "The cut breaks 9.6 In–O (2.18 Å) bonds per nm², for the two new faces together.", "The slab is bare and stoichiometric. A learned potential (PET-OMat) chose its cut and starting positions, from which r²SCAN relaxed it, with its middle held. A reconstruction may have been missed.", "The remaining notes are on the crystal's structure and ground state.", "r²SCAN puts Cu's and Ag's filled d levels too high, so such a compound's gap is typically 0.8 to 1.5 eV too narrow, and can close."], "values": {"surface_energy_J_per_m2": 0.83, "ionisation_energy_eV": 5.88, "electron_affinity_eV": 5.13, "ionisation_energy_hse06_eV": 6.5, "electron_affinity_hse06_eV": 4.86, "gap_at_face_eV": 0.53, "filled_surface_states_above_valence_top_eV": 0.22, "tensile_surface_stress_averaged_over_directions_N_per_m": 1.1, "outer_atoms_move_out_from_slab_middle_A": {"Ag": -0.14, "O": -0.03}}, "structure": {"cell": {"a": 3.284, "c": 12.636}, "sites": [["Ag", "2c", "1/3", "2/3", 0.25], ["In", "2a", 0, 0, 0], ["O", "4f", "1/3", "2/3", 0.0851]], "relaxed_in": "r²SCAN", "starting_structure": "a calculated one from the Open Quantum Materials Database", "slab": {"atoms": 48, "thickness_A": 17.1, "surface_cell": {"a": 3.28, "b": 12.64, "gamma": 90.0}}}, "ground_state": {"method": "r²SCAN", "program": "dft", "energy_above_hull_meV_per_atom": 0, "magnetic_order": "none"}, "run_times": {"this_property": ["The learned potential PET-OMat, first guess at the structure, which DFT may not use (8 atoms): 10 s on 4 vCPUs (AMD EPYC).", "The learned potential PET-OMat, screening and relaxations of candidate slabs, 3 runs (at most 128 atoms): from 38 s (1 face) to 7.5 min (13 faces) on 16 vCPUs (AMD EPYC), summing to 8.8 min.", "r²SCAN relaxation in a fixed cell, 6 runs (cell with vacuum): from 21 s (32 atoms, 14 k-points, 5 steps) to 83 s (120 atoms, 6 k-points, 4 steps) on 16 vCPUs (AMD EPYC), summing to 4.0 min.", "r²SCAN single point, 7 runs (cell with vacuum): from 19 s (80 atoms, 4 k-points) to 90 s (120 atoms, 12 k-points) on 16 vCPUs, summing to 4.4 min.", "r²SCAN single point, 5 runs: from 9 s (8 atoms, 384 k-points) to 38 s (56 atoms, 6 k-points, cell with vacuum) on 4 vCPUs (AMD EPYC), summing to 1.9 min.", "r²SCAN single point with band energies, 3 runs (cell with vacuum): from 39 s (48 atoms, 27 k-points, bands at 23 k-points) to 2.8 min (120 atoms, 12 k-points, bands at 14 k-points) on 16 vCPUs (AMD EPYC), summing to 4.7 min.", "r²SCAN single point with band energies, 2 runs (8 atoms, bands at 1 k-point): 6 s (192 k-points) and 6 s (243 k-points) on 4 vCPUs (AMD EPYC).", "HSE06 single point with band energies (8 atoms, 192 k-points, bands at 3 k-points): 19 s on 16 vCPUs (AMD EPYC).", "HSE06 single point, 3 runs (cell with vacuum): from 61 s (32 atoms, 10 k-points) to 3.4 min (80 atoms, 4 k-points) on 16 vCPUs (AMD EPYC), summing to 6.6 min.", "Together these used 7.8 vCPU-hours.", "These runs were for 3 cuts of its faces together."]}}